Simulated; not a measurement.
{"formula": "AgMo6S8", "space_group": "R-3", "property": "surface energy and work function", "of": {"face": "(0 1 -1 2)", "termination": "S, with S at 0.32 Å and Mo at 0.82 Å beneath it as cut"}, "method": {"name": "r²SCAN on a slab", "program": "dft", "known_error": "In our r²SCAN tests, work functions were 0.2 eV too low on average and up to 0.7 (37 faces of 16 crystals), and five elements' mean surface energies within 21% of measurement; compounds' are untested."}, "notes": ["The surface stress is rough: in our test on one face of a metal, it went from 0.8 to 1.9 N/m with the mesh and the thickness.", "The cut isn't flat, but goes round some atoms.", "The cut breaks 6.6 Mo–S (2.47 Å), 3.3 Ag–S (2.41 Å) and 3.3 Mo–Mo (3.21 Å) bonds per nm², besides 3.3 Ag–S (3.22 Å) contacts, for the two new faces together.", "The slab is bare and stoichiometric. A learned potential (PET-OMat) chose its cut and starting positions, from which r²SCAN relaxed it. A reconstruction may have been missed, and no other thickness was tried."], "caution": "Some of these results are doubtful; see the notes after them.", "structure": {"cell": {"a": 9.368, "c": 10.828}, "sites": [["Ag", "3a", 0, 0, 0], ["Mo", "18f", 0.0136, 0.1729, 0.3929], ["S", "6c", 0, 0, 0.2223], ["S", "18f", 0.0192, 0.3821, 0.2514]], "relaxed_in": "r²SCAN", "starting_structure": "a calculated one from the Materials Project", "slab": {"atoms": 45, "thickness_A": 13.5, "surface_cell": {"a": 6.5, "b": 9.37, "gamma": 90.0}}}, "values": {"surface_energy_J_per_m2": 0.66, "work_function_eV": 5.41, "tensile_surface_stress_averaged_over_directions_N_per_m": -0.6, "outer_atoms_move_out_from_slab_middle_A": {"S": 0.1}}, "ground_state": {"method": "r²SCAN", "program": "dft", "energy_above_hull_meV_per_atom": 31, "magnetic_order": "none"}, "notes_on_the_results": {"notes": ["Relaxing forms new Ag–S bonds of 2.41 Å in place of severed ones.", "It moves Ag atoms by up to 1.4 Å, so the values are of a face that has rearranged, and may no longer end as it was cut."]}, "run_times": {"this_property": ["The learned potential PET-OMat, first guess at the structure, which DFT may not use (15 atoms): 7 s on 4 vCPUs (Intel Xeon).", "The learned potential PET-OMat, screening and relaxations of candidate slabs, 3 runs (at most 112 atoms): from 2.2 min (1 face) to 6.1 min (13 faces) on 16 vCPUs (AMD EPYC), summing to 11 min.", "r²SCAN relaxation in a fixed cell, 4 runs (cell with vacuum): from 88 s (45 atoms, 24 k-points, 9 steps) to 2.5 min (60 atoms, 18 k-points, 10 steps) on 16 vCPUs (AMD EPYC), summing to 7.1 min.", "r²SCAN single point, 8 runs: from 37 s (15 atoms, 756 k-points) to 1.7 min (30 atoms, 450 k-points) on 16 vCPUs (AMD EPYC), summing to 8.2 min.", "Together these used 6.9 vCPU-hours.", "These runs were for 4 cuts of its faces together."]}}